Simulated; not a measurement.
{"formula": "Ni5O8", "space_group": "C2/m", "property": "relaxed structure and formation energy", "method": {"name": "r²SCAN+U (U = 2.4 eV on Ni)", "program": "dft", "known_error": "On oxides and halides with a U in our tests, it missed measured formation enthalpies by 0.03 eV per atom and volumes by 1% on average. Its competing phases and elements may have used any of our builds. Put on one zero, their energies agreed within 0.13 meV per atom in nine of ten, but about one magnetic run in fifty ended in another state."}, "notes": ["A learned potential took the relaxation's first steps, and DFT finished it. No distortion of lower symmetry was looked for, except any that an order of spins or orbitals brings, so the crystal may be unstable against one.", "The hull is built from a list of measured and predicted phases of these elements, in the same method. Most of those were relaxed by a learned potential and then loosely by DFT, which in a few left the potential's cell as it was.", "The energies of the metals with a U, and of O₂, F₂ and Cl₂, each have a shift that is fitted to measured formation enthalpies.", "A label such as Ni1 counts that element's sites, in the structure's order.", "The formation energy is relative to Ni's fitted energy and O₂'s fitted energy.", "In our tests on oxides of divalent Mn or Ni, the gap in r²SCAN with a U was mostly too narrow, by up to 1.8 eV.", "r²SCAN+U can choose the wrong magnetic order, or give one to a crystal that really has none."], "values": {"formation_energy_eV_per_atom": -0.877, "energy_above_hull_meV_per_atom": 83, "band_gap_eV": 1.15, "gap_is_direct": false, "least_direct_gap_eV": 1.3, "density_g_per_cm3": 5.69, "volume_Å3_per_atom": 9.46, "magnetic_order": "antiferromagnetic", "kind_of_order_is_decided_in_this_method": true, "net_moment_μB_per_formula_unit": 0.0, "dimensions_of_bonding": 3, "is_polar": false, "nearest_neighbours_Å": {"Ni–O": 1.83}, "neighbours": {"Ni1": "6 O (2 at 1.84 and 4 at 1.87 Å) [NiO₆ octahedron, angles 85 to 95°]", "Ni2": "6 O (2 at 1.83, 2 at 1.88 and 2 at 1.89 Å) [NiO₆ octahedron, angles 82 to 98°]", "Ni3": "5 O (1 at 1.92, 2 at 1.96 and 2 at 2.06 Å) [NiO₅ square pyramid]", "O1": "3 Ni (1 at 1.84 and 2 at 1.89 Å)", "O2": "3 Ni (2 at 1.83 and 1 at 1.92 Å)", "O3": "4 Ni at 1.87 to 2.06 Å"}, "shortest_distances_of_other_pairs_Å": {"Ni–Ni": 2.76}, "lowest_mixture_of_other_formulas": [{"formula": "Ni7O8", "space_group": "Fm-3m", "share_of_atoms": 0.824, "formation_energy_eV_per_atom": -1.166, "structure_is_from": "our own calculations"}, {"formula": "O2", "share_of_atoms": 0.176}], "energy_above_that_mixture_meV_per_atom": 83}, "structure": {"cell": {"a": 9.289, "b": 5.593, "c": 4.775, "beta": 97.27}, "sites": [["Ni", "2a", 0, 0, 0], ["Ni", "4h", 0, 0.252, 0.5], ["Ni", "4i", 0.2908, 0, 0.9365], ["O", "4i", 0.1033, 0, 0.3541], ["O", "4i", 0.3897, 0, 0.6068], ["O", "8j", 0.1165, 0.2285, 0.8512]], "relaxed_in": "r²SCAN+U (U = 2.4 eV on Ni)", "before_relaxation": {"source": "a guess, made by putting other elements into another crystal's structure, and relaxing or resizing it with learned potentials", "space_group": "C2/m", "cell": {"a": 9.332, "b": 5.633, "c": 4.718, "beta": 97.91}, "sites": [["Ni", "2a", 0, 0, 0], ["Ni", "4h", 0, 0.2524, 0.5], ["Ni", "4i", 0.2899, 0, 0.933], ["O", "4i", 0.103, 0, 0.3585], ["O", "4i", 0.3904, 0, 0.6107], ["O", "8j", 0.1186, 0.2288, 0.8557]]}}, "notes_on_the_results": {"notes": ["Through its 6 O, Ni1 shares edges with 6 Ni, and corners with 4 Ni (Ni–O–Ni 125°). Through its 6 O, Ni2 shares edges with 4 Ni, and corners with 6 Ni (Ni–O–Ni 125°). Through its 5 O, Ni3 shares edges with 3 Ni, and corners with 8 Ni (Ni–O–Ni 125°).", "Another structure of this formula, one built by analogy with a form of Co₅O₈, in space group R3m, lies 40 meV per atom above the crystal.", "The relaxed crystal is itself among the listed phases, one built by analogy with a form of Mn₅O₈.", "Occupations of the d shells' natural orbitals, out of 1 for each spin, with U = 2.4 eV on Ni: Ni1, 1.00, 0.99 × 2, 0.54 × 2 in both spins; Ni2, 1.00, 0.99 × 2, 0.54, 0.53 in both spins; Ni3, majority 0.99 × 3, 0.98 × 2 and minority 0.99, 0.98, 0.97, 0.18, 0.15.", "The band gap is indirect, from the zone-boundary point k = (0, 0, 0.5) to a point near k = (0.68, 0, −0.43). The least direct gap lies at a point near k = (0.37, 0.42, 0.26). Here k is in the reciprocal axes of the conventional cell."]}, "run_times": {"relaxation_and_ground_state": ["The learned potential PET-OMat, first guess at the structure, which DFT may not use (13 atoms): 8 s on 4 vCPUs (Intel Xeon).", "r²SCAN+U single point, 11 runs (13 atoms): from 10 s (160 k-points, light settings) to 37 s (180 k-points, spin-polarised, light settings) on 4 vCPUs (AMD EPYC), summing to 4.5 min.", "r²SCAN+U single point, 16 runs (spin-polarised): from 14 s (13 atoms, 384 k-points) to 51 s (26 atoms, 90 k-points, light settings) on 16 vCPUs (AMD EPYC), summing to 8.4 min.", "r²SCAN+U relaxation, 2 runs (13 atoms, spin-polarised, 6 steps): 14 s (150 k-points) and 16 s (72 k-points) on 16 vCPUs (AMD EPYC).", "r²SCAN+U search for the lowest filling of the orbitals (13 atoms, 3×3×3 k-mesh, spin-polarised, light settings): 59 s on 4 vCPUs (AMD EPYC).", "r²SCAN+U single point with band energies, 3 runs (13 atoms, 320 k-points, spin-polarised): from 22 s (bands at 49 k-points) to 28 s (bands at 144 k-points) on 16 vCPUs (AMD EPYC), summing to 75 s.", "Together these used 3.1 vCPU-hours."]}}